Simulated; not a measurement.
{"material": "amorphous Ta₆₀La₂₃Al₁₇ oxide", "nominal_atomic_percent": {"Al": 5.48, "La": 7.42, "O": 67.74, "Ta": 19.35}, "how_its_cells_were_made": "The learned potential PET-MAD-S 1.6 cooled 6 melts of about 99 atoms (starting temperature 3900 to 4400 K) at 85 to 97 K/ps, with its pressure corrected to DFT's, to 45% of their starting temperature, and then to 300 K in a few ps. VASP, in r²SCAN+rVV10 without spin, then relaxed each glass's atoms and volume at 0 K. Springs kept the hot anions from pairing. So fast a quench leaves more disorder than a real glass has, and the composition may really crystallise or unmix.", "cells": 6, "density": {"method": "The volume that VASP's r²SCAN+rVV10 gave after the learned potential's quench.", "known_error": "It was 4% from the measured density (root mean square) in 45 oxide glasses and dense films.", "g_per_cm3": 7.0}, "thermal_conductivity": {"method": "Calculated by the harmonic theory of Allen and Feldman, in r²SCAN+rVV10 without spin, by our plane-wave PAW DFT code. That relaxed each cell's atoms again at its volume, to 0.003 eV/Å, and found its force constants by perturbation theory, at 500 eV and Γ. They were interpolated to 4×4×4 wavevectors, with the long-ranged forces of the Born charges. A mode's diffusivity sums its couplings to the others by the heat flux, and we gave that sum's delta function a Gaussian's standard deviation of 1.1 meV, which is four spacings of the lower half of the modes. The modes have Bose–Einstein statistics, and the structure is frozen at every temperature. Anharmonicity, the long free paths of sound waves, any electrons' heat and a film's interfaces are left out.", "known_error": "It usually reads low, and it failed its check on films. For about 55 bulk oxide glasses at room temperature, it gave a median 0.8 of the measured value, and 0.65 to 1.1 for eight in ten. About a quarter of those were measured as diffusivities, which we multiplied by our own heat capacities. For 19 oxide and nitride films the median was 0.8 too, but that range was 0.5 to 1.6, and it predicted the changes between one laboratory's films no better than assuming none. In–Zn and In–Ga–Zn oxides read 0.45 to 0.75, and no oxide of Hf or Zr could be checked. Other temperatures are nearly unchecked, and the cold values can be much lower still, as Si₃N₄'s was at 100 K.", "numerical_tests": "In tests on three to fourteen oxide cells each, other k-points, a higher cutoff or HSE06 moved the value at 300 K by under 2%. Twice the atoms moved Al₂O₃'s by 2%, and SiO₂'s by −1 ± 8%. VASP's force constants, with our own sum, agreed within 3% in two cells.", "cautions": ["Some of these results are doubtful; see the notes after them."], "at_300_k_w_per_m_k": 0.686, "its_standard_error_over_the_cells": 0.02, "by_cell_at_300_k_w_per_m_k": {"1": 0.723, "2": 0.699, "3": 0.744, "4": 0.638, "5": 0.655, "6": 0.656}, "thermal_diffusivity_at_300_k_mm2_per_s": 0.306, "by_temperature_w_per_m_k": {"100 K": 0.352, "150 K": 0.475, "200 K": 0.567, "250 K": 0.635, "300 K": 0.686, "400 K": 0.751, "500 K": 0.789, "600 K": 0.812}, "notes_on_the_results": {"cautions": ["In cells 3 and 4, some interpolated modes away from Γ are imaginary, and are left out."]}}, "minimum_thermal_conductivity": {"method": "Cahill and Pohl's formula, for comparison, with the speeds of sound from Voigt's averages of VASP's r²SCAN+rVV10 elastic constants. For those a learned potential proposed how the ions follow a strain.", "known_error": "For about 75 oxides and nitrides, the value at 300 K was a median 1.0 times the measured one, and 0.7 to 1.6 for eight in ten. Such cells' Young's moduli average about a fifth under the measured ones, so the speeds are probably a tenth low.", "longitudinal_and_transverse_speeds_km_per_s": [4.32, 2.23], "at_300_k_w_per_m_k": 0.79, "at_high_temperature_w_per_m_k": 0.85}, "thermodynamics": {"method": "Our harmonic sums over the same r²SCAN+rVV10 modes of our DFT code, at constant volume.", "known_error": "They weren't checked against measurements. They leave out anharmonicity, expansion, the glass transition and the configurational entropy.", "heat_capacity_j_per_g_k": {"100 K": 0.139, "150 K": 0.203, "200 K": 0.253, "250 K": 0.292, "300 K": 0.321, "400 K": 0.359, "500 K": 0.381, "600 K": 0.395}, "vibrational_entropy_at_300_k_j_per_k_and_mole_of_atoms": 20.3, "zero_point_energy_mev_per_atom": 71.0}, "vibrations": {"method": "Our sums over the same harmonic r²SCAN+rVV10 modes and Allen–Feldman diffusivities of our DFT code, with the cells pooled. A participation ratio is 1 where all atoms share a mode's energy equally.", "known_error": "They weren't checked against measurements. In four cells of various glasses, VASP's wavenumbers agreed within about 5 cm⁻¹ (root mean square). So small a cell describes the lowest band poorly, and overstates a localised mode's participation ratio.", "columns": ["per cent of the modes", "their mean diffusivity in mm²/s", "per cent of the conductivity at 300 K", "their mean participation ratio at Γ", "per cent of the infrared intensity at Γ, by the Born charges of every cell"], "by_wavenumber_per_cm": {"0 to 100": [11.4, 0.494, 24.6, 0.22, 1.1], "100 to 200": [17.7, 0.31, 23.3, 0.31, 6.0], "200 to 300": [15.4, 0.27, 16.4, 0.38, 12.6], "300 to 400": [13.7, 0.287, 13.8, 0.35, 16.2], "400 to 500": [11.1, 0.231, 7.8, 0.27, 15.0], "500 to 600": [9.5, 0.224, 5.4, 0.22, 17.4], "600 to 700": [8.1, 0.256, 4.3, 0.21, 14.8], "700 to 800": [5.8, 0.292, 2.8, 0.21, 10.4], "800 to 900": [4.7, 0.192, 1.2, 0.14, 4.1], "900 to 1000": [2.4, 0.111, 0.3, 0.08, 2.2], "1000 to 1100": [0.2, 0.038, 0.0, 0.02, 0.3]}}, "dielectric_response": {"method": "Perturbation theory in r²SCAN+rVV10 by our DFT code, on a shifted 2×2×2 mesh, with the ions' part from the harmonic modes at Γ. One soft mode can dominate that part in a cell, so these are medians over every cell.", "known_error": "These weren't themselves checked against measurements. In 356 oxide cells both constants were a median 2% above those of a method in VASP, whose static constant erred by about 25% against measured oxides. That one was 1.6 to 1.8 times too high for five of nine films with much La or Zr, and only 0.4 to 0.6 of the four highest measured constants, those of Nb₂O₅, SrTa₂O₆, LaLuO₃ and a bismuth borate.", "electronic_dielectric_constant": 4.02, "static_dielectric_constant": 18.9, "mean_born_charges_e": {"Al": 3.15, "La": 4.39, "O": -2.34, "Ta": 5.63}}, "run_times": ["r²SCAN+rVV10 relaxation, perturbation theory with a field and Allen–Feldman sums in our DFT code, 6 runs (99 to 100 atoms): 544 to 631 s each on 16 vCPUs (AMD EPYC)."]}